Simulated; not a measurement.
{"formula": "Rb2NaZnAs2", "space_group": "Ibam", "property": "magnetic ground state among collinear orders", "method": {"name": "r²SCAN+rVV10", "program": "dft", "known_error": "On metals with no moment on V to Ni or in an f shell in our tests, it told rightly whether a magnet has a net moment or is an antiferromagnet in 4 of 7, gave moments to 7 of 18 that have no magnetic order, and made weak magnets' moments several times too large. Its competing phases and elements may have used any of our builds. Put on one zero, their energies agreed within 0.13 meV per atom in nine of ten, but about one magnetic run in fifty ended in another state."}, "notes": ["The moments are spins alone, and a site's is that within a sphere whose radius is about 0.4 of its atom's shortest bond."], "caution": "Some of these results are doubtful; see the notes after them.", "structure": {"cell": {"a": 6.817, "b": 15.316, "c": 6.574}, "sites": [["Rb", "8j", 0.2398, 0.1722, 0], ["Na", "4a", 0, 0, 0.25], ["Zn", "4b", 0.5, 0, 0.25], ["As", "8j", 0.2063, 0.4102, 0]], "relaxed_in": "r²SCAN+rVV10", "starting_structure": "a calculated one from the Alexandria database"}, "values": {"magnetic_order": "ferromagnetic", "kind_of_order_is_decided_in_this_method": false, "net_moment_μB_per_formula_unit": 0.82, "magnetisation_T": 0.055, "site_moments_μB": {"As": 0.19}, "spin_polarisation_at_fermi_level_percent": -32, "list_of_orders": [{"order": "parallel spins", "energy_meV_per_magnetic_atom": 0}, {"order": "spins opposed in all of the As–As pairs at 5.94 Å", "energy_meV_per_magnetic_atom": 3.0}, {"order": "no moments", "energy_meV_per_magnetic_atom": 12.7}]}, "ground_state": {"method": "r²SCAN+rVV10", "program": "dft", "energy_above_hull_meV_per_atom": 76}, "notes_on_the_results": {"notes": ["By their coarse meshes of k-points, the list's energies can be several meV off.", "The polarisation is averaged over about 0.1 eV, and is negative since it favours the minority spin.", "The magnetic order is undecided, since the lowest states are too close to rank with confidence. One of them has opposed spins and no net moment, and the values are for another. DFT often gives a metal weak moments that the real one lacks, so this one's may not be real.", "This is the lowest state found from 13 collinear starts. The list's distances and energies, per As, are from rougher runs with fewer k-points, on the structure relaxed from parallel spins. With the full k-points, and relaxed only where that promised a gain, the best other state lies 1.3 meV per As higher.", "It isn't a half-metal: the majority spin has a gap of 1.49 eV, but the Fermi level lies 0.14 eV below it."]}}